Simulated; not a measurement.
{"formula": "CaMo2O5(SeO3)2", "space_group": "P-1", "property": "band gap under pressure", "method": {"name": "r²SCAN+rVV10, from cells of slightly less and more volume with the shape and atoms relaxed, at 0 K", "program": "dft", "known_error": "In our tests of r²SCAN on nine mostly stiff crystals without moments, the gap's dE/d ln V was on average 1.0 eV from the measured one and its dE/dP 7 meV per GPa, though a soft crystal's error per GPa can be many times that."}, "notes": ["Its molecules, chains or layers are only weakly bound to one another, so the modulus, and any slope per GPa, is rough.", "The remaining notes are on the crystal's structure and ground state.", "The gap in r²SCAN+rVV10 is typically 20 to 30% too narrow, by our tests."], "structure": {"cell": {"a": 7.937, "b": 7.759, "c": 8.572, "alpha": 66.21, "beta": 84.49, "gamma": 67.46}, "sites": [["Ca", "2i", 0.2282, 0.066, 0.4782], ["Mo", "2i", 0.03, 0.7799, 0.942], ["Mo", "2i", 0.3732, 0.2267, 0.7957], ["Se", "2i", 0.2248, 0.7348, 0.3265], ["Se", "2i", 0.4519, 0.7434, 0.847], ["O", "2i", 0.0485, 0.2547, 0.218], ["O", "2i", 0.0942, 0.8267, 0.4592], ["O", "2i", 0.0985, 0.894, 0.1304], ["O", "2i", 0.1697, 0.2328, 0.9233], ["O", "2i", 0.1985, 0.5547, 0.0613], ["O", "2i", 0.2175, 0.8784, 0.7916], ["O", "2i", 0.2684, 0.2691, 0.6098], ["O", "2i", 0.3721, 0.8607, 0.2994], ["O", "2i", 0.3919, 0.45, 0.7667], ["O", "2i", 0.4772, 0.9003, 0.9352], ["O", "2i", 0.4815, 0.1656, 0.3484]], "relaxed_in": "r²SCAN+rVV10", "starting_structure": "a guess, made by putting other elements into another crystal's structure, and relaxing or resizing it with learned potentials"}, "values": {"gap_slope_with_pressure_meV_per_GPa": -88.3, "gap_slope_with_log_volume_eV": 3.03, "least_direct_gap_slope_with_log_volume_eV": 2.86, "hydrostatic_bulk_modulus_GPa": 34.3}, "ground_state": {"method": "r²SCAN+rVV10", "program": "dft", "energy_above_hull_meV_per_atom": 2, "band_gap_eV": 2.75, "magnetic_order": "none"}, "notes_on_the_results": {"notes": ["With 2% less and more volume (steps of 0.02 in ln V), and the shape and atoms relaxed, the pressure changes by +0.77 and −0.61 GPa, which is a bulk modulus of 34.3 GPa. Each 1% of volume changes a by 0.09%, b by 0.53% and c by 0.16%, and the angles too.", "The r²SCAN+rVV10 gap changes by −64 meV when squeezed and by +58 meV when stretched, so dE/d ln V is 3.03 eV and dE/dP is −88.3 meV per GPa.", "The least direct gap changes by −60 meV when squeezed and by +54 meV when stretched, so its dE/d ln V is 2.86 eV and its dE/dP is −83.2 meV per GPa."]}, "run_times": {"this_property": ["r²SCAN+rVV10 relaxation in a fixed cell, 11 runs (32 atoms, 100 k-points): from 40 s (1 step) to 1.7 min (7 steps) on 16 vCPUs (AMD EPYC), summing to 13 min.", "r²SCAN+rVV10 single point with band energies, 3 runs (32 atoms, 3×3×3 k-mesh, bands at 52 k-points): 18 to 24 s each on 16 vCPUs (AMD EPYC), summing to 60 s.", "Together these used 3.8 vCPU-hours."]}}